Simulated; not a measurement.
{"formula": "PdGeS3", "space_group": "C2/m", "property": "lattice thermal conductivity", "of": {"temperature_K": 300}, "method": {"name": "the phonons' Boltzmann equation with three-phonon, four-phonon and isotope scattering, and wave-like tunnelling between branches, on forces from r²SCAN+rVV10", "program": "The DFT code, phono3py 4.13 and FourPhonon 1.3, with our own scripts for the force constants", "known_error": "In our test of r²SCAN+rVV10 near 300 K on 14 crystals of layers or chains, and none of molecules, it was typically a factor of 1.4 from the measured value, and mostly too high."}, "notes": ["The crystal is taken as perfectly ordered, and any mixing of its elements on one kind of site, as in a solid solution, would usually lower the conductivity, and greatly if their masses differ widely.", "The conductivity is a mean over directions, for the perfect lattice as it is at 0 K, whether or not that survives to this temperature.", "The force constants were fitted to the forces in 142 randomly displaced supercells, with Born charges found by perturbation theory with r²SCAN.", "Across weak bonds the value is the least sure: in three layered crystals, other random supercells moved it by 11 to 24%, and the ratio of the best direction to the worst by up to 37%.", "The strongest bonds set the cubic forces' share, which says little of a loosely held atom.", "The carriers' medians are weighted by the heat that each mode carries, and that of the free path needn't be the product of the other two. These medians follow whichever modes still carry the heat, so more scattering can raise them.", "The carriers' speed along a direction is only its part that way, and the figures that name no direction are of the mean.", "Branches are counted from the lowest at each wavevector.", "The phonons' mesh has 1,190 wavevectors, and a listed mode's share of the heat is that of all its equivalent wavevectors together. The modes nearest Γ also stand for the longer waves that the mesh misses, so their shares, and those of the lowest frequencies, depend on the mesh.", "Tunnelling between branches is in the conductivity, and is left out of the shares of the heat and of the medians.", "The grains' walls are taken to scatter every phonon. The values by axis within one grain have the bulk crystal's tunnelling.", "An element's sites are numbered in the order in which the structure lists them.", "Wavevectors q are in the reciprocal axes of the conventional cell.", "The remaining notes are on the crystal's structure and ground state.", "The gap in r²SCAN+rVV10 is typically 20 to 30% too narrow, by our tests."], "values": {"conductivity_W_per_m_K": 16, "conductivity_by_axis_W_per_m_K": {"a": 1.5, "b": 46, "c": 1.9}, "principal_conductivities_W_per_m_K": [1.5, 2.0, 46], "isotopically_pure_conductivity_W_per_m_K": 18, "conductivity_in_100_nm_grains_W_per_m_K": 9.4, "conductivity_by_axis_within_one_100_nm_grain_W_per_m_K": {"a": 0.9, "b": 26, "c": 1.2}, "frequency_below_which_heat_is_carried_in_100_nm_grains_cm-1": {"50%": 88, "90%": 156}, "percent_of_heat_by_the_lowest_three_branches_in_100_nm_grains": 38, "lattice_thermal_diffusivity_mm2_per_s": 9.6, "isochoric_heat_capacity_MJ_per_m3_K": 1.71, "heat_carriers": {"median_free_path_nm": 74, "median_speed_km_per_s": 2.7, "median_lifetime_ps": 22, "percent_of_heat_capacity_that_carries_half_the_heat": 3.5}, "heat_carriers_along_the_best_direction": {"median_speed_km_per_s": 2.8, "median_lifetime_ps": 22, "percent_of_heat_capacity_that_carries_half_the_heat": 3.2}, "heat_carriers_along_the_worst_direction": {"median_speed_km_per_s": 1.1, "median_lifetime_ps": 26, "percent_of_heat_capacity_that_carries_half_the_heat": 0.37}, "frequency_below_which_heat_is_carried_cm-1": {"50%": 73, "90%": 140}, "percent_of_heat_by_frequency_cm-1": {"0 to 20": 5, "20 to 40": 20, "40 to 60": 11, "60 to 80": 20, "80 to 100": 15, "100 to 120": 13, "120 to 140": 5, "140 to 160": 4, "160 to 180": 3, "over 180": 2}, "percent_of_heat_by_branch": {"1": 10, "2": 21, "3": 16, "4": 9, "5": 5, "6": 7, "7 to 30": 32}, "modes_that_carry_the_most_heat": [{"branch": 3, "at": "q = (1/5, 1/17, 0)", "equivalent_wavevectors": 4, "frequency_cm-1": 34, "speed_km_per_s": 5.4, "lifetime_ps": 81, "percent_of_heat": 2.0}, {"branch": 3, "at": "q = (0, 1/17, 0)", "equivalent_wavevectors": 2, "frequency_cm-1": 33, "speed_km_per_s": 5.6, "lifetime_ps": 96, "percent_of_heat": 1.6}, {"branch": 3, "at": "q = (1/5, 1/17, −1/7)", "equivalent_wavevectors": 4, "frequency_cm-1": 35, "speed_km_per_s": 5.2, "lifetime_ps": 56, "percent_of_heat": 1.2}, {"branch": 3, "at": "q = (0, 1/17, 1/7)", "equivalent_wavevectors": 4, "frequency_cm-1": 36, "speed_km_per_s": 5.1, "lifetime_ps": 43, "percent_of_heat": 0.9}, {"branch": 3, "at": "q = (2/5, 1/17, −1/7)", "equivalent_wavevectors": 4, "frequency_cm-1": 36, "speed_km_per_s": 4.8, "lifetime_ps": 47, "percent_of_heat": 0.7}, {"branch": 3, "at": "q = (2/5, 1/17, 0)", "equivalent_wavevectors": 4, "frequency_cm-1": 36, "speed_km_per_s": 4.8, "lifetime_ps": 45, "percent_of_heat": 0.7}, {"branch": 3, "at": "q = (1/5, 1/17, 1/7)", "equivalent_wavevectors": 4, "frequency_cm-1": 38, "speed_km_per_s": 4.7, "lifetime_ps": 36, "percent_of_heat": 0.5}, {"branch": 2, "at": "q = (0, 1/17, 0)", "equivalent_wavevectors": 2, "frequency_cm-1": 14, "speed_km_per_s": 2.8, "lifetime_ps": 110, "percent_of_heat": 0.4}], "heat_capacity_weighted_anharmonic_linewidth_percent_of_frequency": 0.6, "cubic_forces_at_classical_thermal_displacements_percent_of_harmonic": 16, "four_phonon_percent_of_heat_carrying_phonons_scattering": 12, "tunnelling_percent_of_conductivity": 1}, "structure": {"cell": {"a": 14.185, "b": 3.462, "c": 9.102, "beta": 106.76}, "sites": [["Pd", "4i", 0.1137, 0, 0.4724], ["Ge", "4i", 0.4145, 0, 0.1917], ["S", "4i", 0.1289, 0, 0.9679], ["S", "4i", 0.3227, 0, 0.3543], ["S", "4i", 0.4221, 0, 0.7073]], "relaxed_in": "r²SCAN+rVV10", "starting_structure": "a calculated one from the Materials Project"}, "ground_state": {"method": "r²SCAN+rVV10", "program": "dft", "energy_above_hull_meV_per_atom": 0, "magnetic_order": "none"}, "notes_on_the_results": {"notes": ["The direction of the lowest principal value lies along a.", "The conductivity would be 22% higher without four-phonon scattering, and 24% lower in the relaxation-time approximation.", "Our own correction for the longest sound waves, which phono3py's mesh samples poorly, gives 4% of the conductivity.", "By the fitted force constants, the lowest optical mode at Γ is 52 cm⁻¹, with 41% of its kinetic energy on Ge, 39% on S (14% on S2 and 14% on S3) and 20% on Pd; and the lowest mode of the waves that double the cell, at the zone-boundary point q = (1, 0, 0), is 21 cm⁻¹, moving the atoms mostly along c, with 39% of its kinetic energy on Pd, 35% on S (12% on S1 and 12% on S3) and 26% on Ge. Under 40 cm⁻¹ the fit can be off by tens of cm⁻¹, and can hide a weak instability.", "A separate calculation of its harmonic spectrum, by frozen waves, found no imaginary mode at its own wavevectors."]}, "run_times": {"this_property": ["Drawing of randomly displaced supercells: 2 s on 4 vCPUs (AMD EPYC).", "r²SCAN+rVV10 single point, 128 runs: from 7 s (40 atoms, 2×2×2 k-mesh) to 69 s (50 atoms, 24 k-points) on 16 vCPUs, summing to 28 min.", "r²SCAN+rVV10 single point, 18 runs (30 atoms, 2×2×2 k-mesh): 15 to 20 s each on 4 vCPUs (AMD EPYC), summing to 5.3 min.", "r²SCAN DFPT permittivity and Born charges with their ground state (10 atoms, 81 k-points, 192-point k-mesh for the density and further k-points of its own for the field's response): 35 s on 16 vCPUs (AMD EPYC).", "phono3py and FourPhonon, phonon Boltzmann transport with three-phonon scattering and randomly sampled four-phonon processes, after a fit of force constants to given forces (10 atoms, 1,190 three-phonon q-points): 11 min on 16 vCPUs (AMD EPYC).", "Together these used 11 vCPU-hours."]}}